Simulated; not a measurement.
{"formula": "Ba3(BO3)(PO4)", "space_group": "P6_3mc", "property": "refractive index and optical absorption", "method": {"name": "r²SCAN by independent particles, moved to HSE06's gap, without excitons, local fields, phonons or spin–orbit coupling", "program": "dft", "known_error": "In our tests on 54 crystals with direct gaps over 1.2 eV, it missed the refractive index measured below the gap by 3% on average, while Abbe numbers were about a quarter too high, and absorption near the edge was often only half the measured."}, "notes": ["The remaining notes are on the crystal's structure and ground state.", "The gap in r²SCAN is typically 20 to 30% too narrow, by our tests."], "values": {"refractive_index_at_long_wavelengths": 1.71, "electronic_permittivity": 2.93, "refractive_index_at_589_nm": 1.73, "refractive_index_at_589_nm_by_polarisation": {"across c": 1.73, "along c": 1.72}, "birefringence_at_long_wavelengths": 0.015, "birefringence_at_589_nm": 0.016, "abbe_number": 59, "onset_of_direct_absorption_at_1_per_μm_eV": 5.8, "onset_above_band_gap_eV": 0.8, "onset_of_direct_absorption_at_10_per_μm_eV": 7.35, "direct_absorption_at_589_nm_per_μm": 0, "efficiency_of_an_ideal_solar_cell_0.5_μm_thick_by_direct_absorption_percent": 0.0}, "structure": {"cell": {"a": 5.521, "c": 14.722}, "sites": [["Ba", "2a", 0, 0, 0], ["Ba", "2b", "1/3", "2/3", 0.1212], ["Ba", "2b", "1/3", "2/3", 0.8373], ["B", "2b", "1/3", "2/3", 0.4787], ["P", "2a", 0, 0, 0.2231], ["O", "2a", 0, 0, 0.3276], ["O", "6c", 0.1511, 0.8489, 0.6866], ["O", "6c", 0.4786, 0.5214, 0.478]], "relaxed_in": "r²SCAN", "starting_structure": "a calculated one from the Materials Project"}, "ground_state": {"method": "r²SCAN", "program": "dft", "energy_above_hull_meV_per_atom": 29, "magnetic_order": "none"}, "notes_on_the_results": {"notes": ["Every transition is moved up by 1.13 eV, which makes the least direct gap 5.00 eV, as in HSE06. That is also its band gap.", "The transition across r²SCAN's least direct gap, at Γ, is forbidden or nearly so: its Kane energy 2|p|²/m is under 0.01 eV. The first transition at that point whose mean Kane energy is 1 eV or more lies 2.21 eV higher.", "Direct absorption that is under 1 per μm, but can still matter in a thick piece, begins at the least direct gap of 5.00 eV.", "Some polarisation reaches 1 per μm at 5.69 eV, and at 5.96 eV all of them do, a spread of 0.27 eV. By axis, it is first reached at 5.69 eV across c and 5.96 eV along c.", "Up to 12 eV, the mean ε₂, smoothed, has peaks of 0.35 at 6.5 eV and 4.0 at 10.1 eV.", "The onsets share the error of HSE06's gap. In our tests on crystals other than halides to which it gave 4 to 6 eV, HSE06 missed 14 measured band gaps by 0.4 eV on average, nearly always too narrow, and 28 edges of absorption by as much, either way."]}, "run_times": {"this_property": ["HSE06 single point with band energies (24 atoms, 32 k-points, bands at 2 k-points): 66 s on 16 vCPUs (AMD EPYC).", "r²SCAN single point with independent-particle optics, 2 runs (24 atoms, 50 k-points): 21 s (1 k-point for the optics, 75 empty bands) and 14 min (110 empty bands) on 4 vCPUs (AMD EPYC).", "Together these used 73 vCPU-minutes."]}}